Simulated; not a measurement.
{"formula": "C5H5N3OS", "space_group": "P2_1/c", "property": "relaxed structure and formation energy", "method": {"name": "r²SCAN+rVV10", "program": "dft", "known_error": "On molecular and organic crystals with hydrogen in our tests, none with a Hubbard U, it put 14 formation energies 0.1 eV per atom below their measured enthalpies, and made volumes 5% too small, on average. Its competing phases and elements may have used any of our builds. Put on one zero, their energies agreed within 0.13 meV per atom in nine of ten, but about one magnetic run in fifty ended in another state."}, "notes": ["The hull is built from a list of measured and predicted phases of these elements, in the same method. Most of those were relaxed by a learned potential and then loosely by DFT, which in a few left the potential's cell as it was.", "The formation energy leaves out zero-point energy, which matters with so much hydrogen, and in our tests those of compounds rich in N–H bonds lay 0.06 to 0.19 eV per atom below their measured enthalpies.", "The cohesive energy is relative to free atoms, and not to free molecules.", "An organic compound can lie far above the hull and still keep, since its bonds change only over high barriers.", "The groups are judged by their atoms' distances, and leave out bonds to metals.", "A label such as C1 counts that element's sites, in the structure's order.", "The formation energy is relative to graphite, H₂ molecules, O₂ molecules, N₂ molecules and orthorhombic S₈.", "Our list of phases has no other structure of this formula, so none was compared.", "In a crystal of molecules, the gap in r²SCAN+rVV10 was typically 35 to 45% narrower than by G₀W₀ in our tests."], "structure": {"cell": {"a": 4.277, "b": 13.37, "c": 11.425, "beta": 94.83}, "sites": [["C", "4e", 0.0415, 0.2108, 0.2968], ["C", "4e", 0.1453, 0.6955, 0.1109], ["C", "4e", 0.2602, 0.7325, 0.5358], ["C", "4e", 0.2678, 0.603, 0.0742], ["C", "4e", 0.3391, 0.5614, 0.6659], ["H", "4e", 0.2089, 0.5944, 0.7342], ["H", "4e", 0.3016, 0.0192, 0.1642], ["H", "4e", 0.3452, 0.0377, 0.5813], ["H", "4e", 0.4112, 0.0768, 0.8191], ["H", "4e", 0.4418, 0.2464, 0.6018], ["O", "4e", 0.2181, 0.5153, 0.1206], ["N", "4e", 0.1951, 0.2233, 0.2193], ["N", "4e", 0.4339, 0.7176, 0.9637], ["N", "4e", 0.4409, 0.6175, 0.9841], ["S", "4e", 0.194, 0.6049, 0.521]], "relaxed_in": "r²SCAN+rVV10", "before_relaxation": {"source": "a measured one from the Crystallography Open Database", "space_group": "P2_1/c", "cell": {"a": 4.514, "b": 13.536, "c": 11.455, "beta": 92.82}, "sites": [["C", "4e", 0.0552, 0.2068, 0.2974], ["C", "4e", 0.1377, 0.6929, 0.1109], ["C", "4e", 0.2471, 0.735, 0.5376], ["C", "4e", 0.2661, 0.6037, 0.0754], ["C", "4e", 0.3172, 0.5643, 0.664], ["H", "4e", 0.2116, 0.5954, 0.7248], ["H", "4e", 0.2908, 0.0059, 0.1678], ["H", "4e", 0.321, 0.023, 0.595], ["H", "4e", 0.4755, 0.0798, 0.826], ["H", "4e", 0.479, 0.2433, 0.585], ["O", "4e", 0.2209, 0.5157, 0.1222], ["N", "4e", 0.2098, 0.2186, 0.2218], ["N", "4e", 0.426, 0.7183, 0.9662], ["N", "4e", 0.4413, 0.6182, 0.9868], ["S", "4e", 0.1764, 0.6087, 0.5243]]}}, "values": {"formation_energy_eV_per_atom": -0.078, "energy_above_hull_meV_per_atom": 269, "cohesive_energy_eV_per_atom": 4.78, "band_gap_eV": 3.28, "gap_is_direct": true, "least_direct_gap_eV": 3.28, "density_g_per_cm3": 1.58, "volume_Å3_per_atom": 10.85, "magnetic_order": "none", "covalent_groups_of_non_metals_per_formula_unit": {"C5H5N3OS": 1}, "dimensions_of_bonding": 0, "is_polar": false, "nearest_neighbours_Å": {"H–O": 1.02, "H–N": 1.03, "C–H": 1.09, "C–N": 1.16, "C–O": 1.31, "C–C": 1.39, "C–S": 1.74}, "neighbours": {"C1": "1 N at 1.16 Å and 1 C at 1.39 Å (N–C–C 179°)", "C2": "3 C (1 at 1.39, 1 at 1.41 and 1 at 1.42 Å)", "C3": "1 N at 1.33 Å, 1 C at 1.41 Å (N–C–C 106°) and 1 S at 1.74 Å", "C4": "1 O at 1.31 Å, 1 N at 1.33 Å and 1 C at 1.42 Å", "C5": "3 H at 1.09 Å and 1 S at 1.81 Å", "H1, H2 and H4": "1 C at 1.09 Å", "H3": "1 O at 1.02 Å, facing 1 N at 1.63 Å (O–H···N 177°)", "H5": "1 N at 1.03 Å, facing 1 N at 1.82 Å (N–H···N 171°)", "O": "1 H at 1.02 Å and 1 C at 1.31 Å", "N1": "1 C at 1.16 Å", "N2": "1 H at 1.03 Å, 1 C at 1.33 Å and 1 N at 1.36 Å (C–N–N 113°)", "N3": "1 C at 1.33 Å and 1 N at 1.36 Å (C–N–N 106°)", "S": "2 C at 1.74 and 1.81 Å (101° apart)"}, "lowest_mixture_of_other_formulas": [{"formula": "NH4CH2O2N", "space_group": "Ibam", "share_of_atoms": 0.367, "formation_energy_eV_per_atom": -0.731, "structure_is_from": "the Materials Project"}, {"formula": "C", "share_of_atoms": 0.287}, {"formula": "(NH4)2S5", "space_group": "P2_1/c", "share_of_atoms": 0.2, "formation_energy_eV_per_atom": -0.3, "structure_is_from": "the Materials Project"}, {"formula": "N2", "space_group": "P4_2/mnm", "share_of_atoms": 0.08, "formation_energy_eV_per_atom": -0.047, "structure_is_from": "the Materials Project"}, {"formula": "C3H6N6", "space_group": "P2_1/c", "share_of_atoms": 0.067, "formation_energy_eV_per_atom": -0.23}], "energy_above_that_mixture_meV_per_atom": 269}, "measured": ["The calculation began from the structure of COD 8100250 (Zeitschrift für Kristallographie - New Crystal Structures 218, 35, 2003).", "Measured: volume 11.65 Å³/atom (298 K, diffraction)."], "notes_on_the_results": {"notes": ["DFT reaches this structure both by itself and after a learned potential has taken the relaxation's first steps. No distortion of lower symmetry was looked for, except any that an order of spins or orbitals brings, so the crystal may be unstable against one.", "Its volume ends 7% smaller than in the measured structure from which it began. The calculation leaves out thermal and zero-point expansion.", "The strongest bonds, judged by their lengths, form separate C₅H₅ON₃S groups, and the shortest contact between those is H–N at 1.63 Å. Between atoms other than H it is O–N at 2.65 Å.", "The relaxed crystal is itself among the listed phases, and the Materials Project or the COD lists a sample in its space group.", "No moments survive from a start with parallel spins.", "The band gap is direct, at Γ. The valence bands are as high at a point near k = (0.11, 0, 0.11), to within 0.01 eV. Here k is in the reciprocal axes of the conventional cell."]}, "run_times": {"relaxation_and_ground_state": ["The learned potential PET-MAD, first guess at the structure, which DFT may not use (60 atoms): 47 s on 4 vCPUs (AMD EPYC).", "r²SCAN+rVV10 single point, 2 runs (60 atoms, spin-polarised): 8 s (20 k-points) and 21 s (12 k-points) on 16 vCPUs.", "r²SCAN+rVV10 relaxation, 4 runs (60 atoms): from 16 s (12 k-points, 10 steps) to 32 s (12 k-points, 16 steps) on 16 vCPUs, summing to 84 s.", "r²SCAN+rVV10 single point with band energies, 3 runs (60 atoms, 20 k-points): from 9 s (bands at 10 k-points) to 15 s (bands at 45 k-points) on 16 vCPUs (AMD EPYC), summing to 36 s.", "Together these used 43 vCPU-minutes."]}}